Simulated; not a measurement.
{"formula": "Ta2Ir2InSb", "space_group": "I-42d", "property": "effective masses", "method": {"name": "r²SCAN without spin–orbit coupling or phonons, as the bare bands' conductivity masses, averaged over each edge's carriers at 300 K", "program": "The DFT code and BoltzTraP2 26.3.1", "known_error": "In our tests against HSE06 with spin–orbit coupling, r²SCAN's mean masses were 8% off for the electrons of 12 semiconductors and 13% off for the holes of nine, which were mostly too light."}, "notes": ["A carrier's mass is the harmonic mean over directions.", "The distance to the next band is the least at one k-point, among the states within 0.1 eV of the edge.", "Spin–orbit coupling splits a degenerate valence top, and can make the holes' density-of-states mass lighter.", "The remaining notes are on the crystal's structure and ground state.", "In an intermetallic compound, boride, carbide or silicide of a transition metal, the gap in r²SCAN can be too wide as well as too narrow."], "structure": {"cell": {"a": 6.189, "c": 12.402}, "sites": [["Ta", "8c", 0, 0, 0.2462], ["Ir", "8d", 0.2588, 0.25, 0.125], ["In", "4a", 0, 0, 0], ["Sb", "4b", 0, 0, 0.5]], "relaxed_in": "r²SCAN", "starting_structure": "a calculated one from the Open Quantum Materials Database"}, "values": {"electron_mass_mₑ": 0.39, "electron_masses_by_direction_mₑ": {"in the ab plane": 0.33, "along c": 0.59}, "electron_density_of_states_mass_mₑ": 0.49, "effective_density_of_conduction_states_at_300_K_per_cm3": 8.6e+18, "conduction_bottom_at": "Γ", "distance_to_the_next_conduction_band_eV": 0.0, "hole_mass_mₑ": 0.51, "hole_masses_by_direction_mₑ": {"in the ab plane": 0.39, "along c": 1.3}, "hole_density_of_states_mass_mₑ": 0.87, "effective_density_of_valence_states_at_300_K_per_cm3": 2e+19, "valence_top_at": "Γ", "distance_to_the_next_valence_band_eV": 0.0}, "ground_state": {"method": "r²SCAN", "program": "dft", "energy_above_hull_meV_per_atom": 0, "magnetic_order": "none"}, "notes_on_the_results": {"notes": ["Two bands meet at the valence top."]}, "run_times": {"this_property": ["r²SCAN single point with band energies (12 atoms, 5×5×5 k-mesh, bands at 30 k-points): 32 s on 4 vCPUs (AMD EPYC).", "r²SCAN single point with band energies, 5 runs (12 atoms, 5×5×5 k-mesh): from 21 s (bands at 139 k-points) to 37 s (bands at 320 k-points) on 16 vCPUs (AMD EPYC), summing to 2.5 min.", "BoltzTraP2, band interpolation and Boltzmann transport (12 atoms, 7 bands, 386 irreducible k-points): 18 s on 4 vCPUs (AMD EPYC).", "Together these used 43 vCPU-minutes."]}}